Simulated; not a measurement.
{"formula": "Y2O2(CO3)", "space_group": "Cmcm", "property": "quasiparticle band gap", "method": {"name": "G₀W₀ from r²SCAN, without phonons or spin–orbit coupling, but for the values that name the coupling", "program": "dft", "known_error": "In our tests on 25 oxides such as SnO₂, CaO and LaAlO₃, G₀W₀ from r²SCAN missed 12 measured band gaps by 0.4 eV on average, either way, and lay 0.3 above 13 edges of absorption."}, "notes": ["For the gap with spin–orbit coupling, each band edge is moved as the coupling moves it in r²SCAN.", "Excitons absorb light below this gap: by some tens of meV in a covalent semiconductor, by up to several tenths of an eV in an oxide, and by 1 to 4 eV where molecular ions or separate groups, such as NO₂⁻ or VO₄³⁻, hold them.", "The DFT code gives the quasiparticle levels, and our own scripts extrapolate them in plane waves and k-points and interpolate them onto a denser mesh of k-points.", "Coordinates of k are in the reciprocal axes of the conventional cell."], "caution": "Some of these results are doubtful; see the notes after them.", "values": {"band_gap_eV": 6.97, "gap_type": "direct", "valence_top_at": "near k = (0.31, 1, 0)", "conduction_bottom_at": "near k = (0.31, 1, 0)", "least_direct_gap_eV": 6.97, "numerical_error_eV": 0.15, "quasiparticle_weight_at_valence_top": 0.79, "quasiparticle_weight_at_conduction_bottom": 0.84, "gap_between_the_same_states_in_r²SCAN_eV": 4.84, "gap_between_the_same_states_with_bare_exchange_eV": 14.9, "band_gap_with_spin_orbit_eV": 6.97, "least_direct_gap_with_spin_orbit_eV": 6.97}, "structure": {"cell": {"a": 3.766, "b": 6.834, "c": 15.062}, "sites": [["Y", "8f", 0, 0.1654, 0.0933], ["C", "4c", 0, 0.428, 0.25], ["O", "4c", 0, 0.2425, 0.25], ["O", "8f", 0, 0.1633, 0.5576], ["O", "8f", 0, 0.4837, 0.6744]], "relaxed_in": "r²SCAN", "starting_structure": "a calculated one, made by putting other elements into a structure from the Materials Project or the Crystallography Open Database and relaxing it with the learned potential PET-OMat"}, "ground_state": {"method": "r²SCAN", "program": "dft", "energy_above_hull_meV_per_atom": 32, "band_gap_eV": 4.83, "magnetic_order": "none"}, "notes_on_the_results": {"notes": ["Those differ slightly, which adds to the error of any difference between the runs, and can by itself fail a check.", "On 30 k-points, with the screening and the empty bands cut off at 100 eV, G₀W₀'s gap is an unconverged 6.44 eV. Extrapolating the mesh, from 16 and 30 points, changes that by +0.02 eV. Extrapolating the basis, by runs with harder PAW files and cutoffs of up to 260 eV on a coarser mesh, and by a remainder that is fitted to higher cutoffs in small cells, changes it by +0.52 eV. An edge lies between the mesh's points, where the correction is interpolated. The numerical error is about ±0.15 eV, mostly from the basis.", "Spin–orbit coupling changes r²SCAN's gap by under 0.02 eV.", "The remaining notes are on the crystal's structure and ground state.", "The crystal lies 32 meV per atom above another structure of this formula, one built by analogy with a form of La₂CO₅, in space group C2/c."]}, "run_times": {"this_property": ["G₀W₀@r²SCAN quasiparticle energies with their ground state, 3 runs (16 atoms, 496 bands, 100 eV screening cutoff): from 13 s (4 k-points) to 1.8 min (30 k-points) on 4 vCPUs (Intel Xeon), summing to 2.7 min.", "G₀W₀@r²SCAN quasiparticle energies with their ground state, 2 runs (16 atoms, 4 k-points): 2.4 min (530 bands, 105 eV screening cutoff) and 4.9 min (989 bands, 165 eV screening cutoff) on 4 vCPUs (Intel Xeon).", "G₀W₀@r²SCAN quasiparticle energies with their ground state (16 atoms, 4 k-points, 1,901 bands, 260 eV screening cutoff): 7.3 min on 16 vCPUs (Intel Xeon).", "r²SCAN single point with band energies, 2 runs (16 atoms, 48 k-points): 12 s (bands at 5 k-points) and 17 s (bands at 14 k-points) on 4 vCPUs (Intel Xeon).", "r²SCAN+SOC single point with band energies (16 atoms, 48 k-points, with a search for the band edges over many further k-points): 12 s on 16 vCPUs (Intel Xeon).", "Together these used 2.7 vCPU-hours."]}}